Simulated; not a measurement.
{"subject": "Diffusion of Nb along the Σ9 (114)[1-10] symmetric tilt boundary of Mo (bcc)", "series": ["Solutes and the host's own atoms diffusing along the Σ9 (114)[1-10] symmetric tilt boundary of Mo (bcc), in which the moving element changes", "Diffusion of Nb along grain boundaries of Mo (bcc), in which the boundary changes", "Diffusion of Nb along the Σ9 (114)[1-10] symmetric tilt boundary of metals, in which the host changes"], "method": "Plane-wave PAW r²SCAN, at a cutoff of 450 eV, with no spin–orbit coupling, zero-point energy, tunnelling or entropy. The periodic cell has 144 sites and one defect, 8.9 Å from its images. Its size is fixed, as are the atoms at its second boundary, 13.6 Å away. The perfect crystal's cell has 128 sites, and meshes that are about as dense. A learned potential proposed the defect's forms and the hops between them, some of several atoms at once, within about 4.5 Å of the boundary. An optimiser of ours then relaxed on r²SCAN's forces the forms that might be lowest, and the forms and saddles of the lowest routes, aiming at 0.03 eV/Å, on 5 k-points and with a Gaussian smearing of 0.25 eV. Those runs had no spin. It passed by those of the host's hops that the potential, corrected by the case's DFT results, put about 0.3 eV or more under their route's top. Hops in which atoms pass from site to site in a ring round the cell were left out. Each relaxed hop was traced from end to end, in steps that move no atom by more than about 1 Å, so a short one may have no points but its ends and its top. No frequencies were calculated. Each energy is a single point on 24 k-points, with a search for lower electronic states, extrapolated from a smearing of 0.15 eV. There the program solves a few k-points and interpolates to the rest, and the search's trials take a coarser mesh. The other methods are such single points on r²SCAN's deciding structures, on 24 k-points, scaled to their own volume of Mo: PBEsol (300 eV, lengths × 0.9932) and RPBE (300 eV, lengths × 1.008). Lengths, charges and moments are r²SCAN's. A route is a chain of hops that carries Nb on without end, at least partly along the named direction, and its migration barrier is its highest point over that defect's lowest form. A guest and its vacancy or extra atom travel together, within about half the cell's width, so routes on which they part are left out. Each activation energy counts from the lowest state in its own cell, so where the boundary binds the mover it can have a higher one than the crystal and still carry more. An activation energy adds the cost of forming that defect from the lowest state of Nb in the same cell, with the host's atoms taken from or given to the perfect crystal.", "known_errors": "In random cases without a gap, a second search, twice as hard and on another potential, changed the easiest direction's value by 0.03 eV on average (2% of the mean value), and by over 0.1 eV in 4 of 32, and the other direction's by 0.02 eV on average (1% of the mean value), and by over 0.1 eV in 3 of 32. In tests, mostly of metals' grain boundaries, a new search in a cell of about twice the area changed the easiest direction's value by 0.15 eV on average (8% of the mean value), and by over 0.1 eV in 7 of 12, and the other direction's by 0.13 eV on average (6% of the mean value), and by over 0.1 eV in 3 of 11. One ordered boundary or interface at 0 K isn't a real one, which is more disordered and has many routes.", "lab_check": "This sort missed its lab check, of activation energies in metals. Differences between guests in one metal were off by 0.41 eV, or 148% of their measured size. Differences between metals' self-diffusion were off by 0.50 eV, or 54% of their measured size. Most guests' measurements are of the triple product, which includes segregation, and were compared with the route's top over the guest in the perfect crystal. The median of three of our higher-energy boundaries stood for a polycrystal. Each was taken in its easiest direction, though a real polycrystal needs the harder ones too.", "clean_boundary": {"method": "r²SCAN", "crystal": "bcc", "sigma": 9, "disorientation_deg": 38.94, "energy_J_m2": 2.092, "excess_volume_A": 0.28, "work_of_separation_J_m2": 4.62, "roomiest_hole_radius_A": 2.16, "roomiest_hole_radius_in_the_bulk_A": 1.76, "repeat_in_coincidence_cells": 1, "found_by": "A search of 4,079 trials on interatomic potentials, ranked by the learned PET-MAD, varied the grains' slide, the boundary's number of atoms and its repeat, at the crystal's composition. r²SCAN relaxed the lowest candidates, and this is the lowest of those that ended soundly, or the simplest that ties with it."}, "doubts": ["Some of these results are doubtful; see the notes after them."], "in_the_perfect_crystal": [{"defect": "Nb on a site", "searched": {"PET-MAD": {"starts": 5, "forms": 1}, "r²SCAN": {"forms": 1}}, "forms": [{"form": "A", "Nb": {"neighbours_A": {"Mo": [2.75, 2.75, 2.75, 2.75, 2.75, 2.75, 2.75, 2.75, 3.16, 3.16, 3.16, 3.16, 3.16, 3.16]}, "next_atom_beyond_those_A": 4.46, "Voronoi_volume_A3": 15.9, "from_the_nearest_Mo_site_A": 0.0, "Bader_charge_e": 0.69}, "over_the_lowest_form_eV": {"r²SCAN": 0.0}}], "lowest_form_over_the_lowest_state_of_Nb_here_eV": {"r²SCAN": 0.0, "PBEsol": 0.0, "RPBE": 0.0}}, {"defect": "Nb in place of Mo, with one Mo vacancy", "searched": {"PET-MAD": {"starts": 25, "forms": 5, "paths": 16}, "r²SCAN": {"forms": 5, "paths": 3, "further_tops_looked_at": 1}}, "forms": [{"form": "A", "Nb": {"neighbours_A": {"Mo": [2.74, 2.74, 2.74, 2.74, 2.75, 2.75, 2.75, 2.75, 3.16, 3.16, 3.16, 3.16, 3.19, 3.19]}, "next_atom_beyond_those_A": 4.46, "Voronoi_volume_A3": 15.9, "from_the_nearest_Mo_site_A": 0.0, "Bader_charge_e": 0.67}, "emptiest_Mo_site_before_it_was_emptied": {"neighbours_A": {"Mo": [2.73, 2.73, 2.73, 2.73, 2.73, 2.73, 2.73, 2.73, 3.15, 3.15, 3.15, 3.15, 3.15, 3.15]}, "next_atom_beyond_those_A": 4.46, "Voronoi_volume_A3": 15.6}, "nearest_atom_to_that_site_now_A": 2.71, "Nb_to_that_A": 6.3, "over_the_lowest_form_eV": {"r²SCAN": 0.0}}, {"form": "B", "Nb": {"neighbours_A": {"Mo": [2.74, 2.75, 2.75, 2.75, 2.75, 2.75, 2.75, 2.77, 3.16, 3.16, 3.16, 3.16, 3.16, 3.17]}, "next_atom_beyond_those_A": 4.46, "Voronoi_volume_A3": 16.0, "from_the_nearest_Mo_site_A": 0.0, "Bader_charge_e": 0.69}, "emptiest_Mo_site_before_it_was_emptied": {"neighbours_A": {"Mo": [2.73, 2.73, 2.73, 2.73, 2.73, 2.73, 2.73, 2.73, 3.15, 3.15, 3.15, 3.15, 3.15, 3.15]}, "next_atom_beyond_those_A": 4.46, "Voronoi_volume_A3": 15.6}, "nearest_atom_to_that_site_now_A": 2.7, "Nb_to_that_A": 5.22, "over_the_lowest_form_eV": {"r²SCAN": 0.01}}, {"form": "C", "Nb": {"neighbours_A": {"Mo": [2.75, 2.75, 2.75, 2.75, 2.75, 2.75, 2.75, 2.75, 3.15, 3.15, 3.15, 3.15, 3.17, 3.17]}, "next_atom_beyond_those_A": 4.45, "Voronoi_volume_A3": 15.9, "from_the_nearest_Mo_site_A": 0.01, "Bader_charge_e": 0.69}, "emptiest_Mo_site_before_it_was_emptied": {"neighbours_A": {"Mo": [2.73, 2.73, 2.73, 2.73, 2.73, 2.73, 2.73, 2.73, 3.15, 3.15, 3.15, 3.15, 3.15, 3.15]}, "next_atom_beyond_those_A": 4.46, "Voronoi_volume_A3": 15.6}, "nearest_atom_to_that_site_now_A": 2.7, "Nb_to_that_A": 4.44, "over_the_lowest_form_eV": {"r²SCAN": 0.02}}, {"form": "D", "Nb": {"neighbours_A": {"Mo": [2.72, 2.72, 2.72, 2.76, 2.77, 2.77, 2.82, 3.11, 3.11, 3.11, 3.2, 3.2, 3.2]}, "next_atom_beyond_those_A": 4.36, "Voronoi_volume_A3": 17.7, "from_the_nearest_Mo_site_A": 0.09, "Bader_charge_e": 0.72}, "emptiest_Mo_site_before_it_was_emptied": {"neighbours_A": {"Mo": [2.73, 2.73, 2.73, 2.73, 2.73, 2.73, 2.73, 2.73, 3.15, 3.15, 3.15, 3.15, 3.15, 3.15]}, "next_atom_beyond_those_A": 4.46, "Voronoi_volume_A3": 15.6}, "nearest_atom_to_that_site_now_A": 2.64, "Nb_to_that_A": 2.64, "over_the_lowest_form_eV": {"r²SCAN": 0.03}}], "lowest_form_over_the_lowest_state_of_Nb_here_eV": {"r²SCAN": 3.05, "PBEsol": 2.96, "RPBE": 2.75}, "main_hops": [{"hop": 1, "between_forms": ["D", "D"], "atoms_that_move_A": [["Nb", 2.55]], "Nb_at_the_top": {"neighbours_A": {"Mo": [2.69, 2.69, 2.69, 2.7, 2.7, 2.7]}, "next_atom_beyond_those_A": 3.38, "Voronoi_volume_A3": 19.8, "Bader_charge_e": 0.71}, "top_over_its_two_ends_eV": {"r²SCAN": [1.14, 1.14]}, "top_over_the_lowest_form_eV": {"r²SCAN": 1.17}}, {"hop": 2, "between_forms": ["D", "C"], "atoms_that_move_A": [["Mo", 2.68]], "Mo_at_the_top": {"neighbours_A": {"Mo": [2.65, 2.66, 2.66, 2.7, 2.71, 2.71]}, "next_atom_beyond_those_A": 3.19, "Voronoi_volume_A3": 19.3, "Bader_charge_e": 0.1}, "top_over_its_two_ends_eV": {"r²SCAN": [1.36, 1.37]}, "top_over_the_lowest_form_eV": {"r²SCAN": 1.39}}], "lowest_route_in_any_direction": {"hops_in_a_repeat": 7, "repeat_A": 2.74, "highest_hop": 2, "migration_barrier_eV": {"r²SCAN": 1.39, "PBEsol": 1.29, "RPBE": 1.23}}}, {"defect": "Nb as an interstitial, or on a site beside an interstitial Mo atom", "not_calculated": "The learned potential put this defect's forms, and any routes that it found, over 1 eV above another's."}], "at_the_boundary": [{"defect": "Nb on a site", "searched": {"PET-MAD": {"starts": 28, "forms": 12}, "r²SCAN": {"forms": 1}}, "forms": [{"form": "A", "Nb": {"height_A": 0.14, "neighbours_A": {"Mo": [2.7, 2.95, 3.01, 3.01, 3.07, 3.08, 3.09, 3.1, 3.1, 3.14, 3.17, 3.32, 3.33, 3.33, 3.33, 3.56, 3.66]}, "next_atom_beyond_those_A": 4.45, "Voronoi_volume_A3": 19.7, "from_the_nearest_Mo_site_A": 0.16, "Bader_charge_e": 0.9}, "over_the_lowest_form_eV": {"r²SCAN": 0.0}}], "lowest_form_over_the_lowest_state_of_Nb_here_eV": {"r²SCAN": 0.0, "PBEsol": 0.0, "RPBE": 0.0}}, {"defect": "Nb in place of Mo, with one Mo vacancy", "searched": {"PET-MAD": {"starts": 284, "forms": 284, "paths": 391}, "r²SCAN": {"forms": 17, "paths": 9, "further_tops_looked_at": 11}}, "forms": [{"form": "A", "Nb": {"height_A": 0.11, "neighbours_A": {"Mo": [3.0, 3.04, 3.04, 3.06, 3.06, 3.09, 3.09, 3.11, 3.12, 3.18, 3.18, 3.18, 3.23, 3.23, 3.61, 3.66]}, "next_atom_beyond_those_A": 4.28, "Voronoi_volume_A3": 21.0, "from_the_nearest_Mo_site_A": 0.24, "Bader_charge_e": 0.87}, "emptiest_Mo_site_before_it_was_emptied": {"height_A": 0.08, "neighbours_A": {"Mo": [2.55, 2.6, 2.64, 2.67, 2.67, 2.67, 2.67, 2.96, 2.97, 3.07, 3.07]}, "next_atom_beyond_those_A": 4.21, "Voronoi_volume_A3": 15.1}, "nearest_atom_to_that_site_now_A": 2.18, "Nb_to_that_A": 2.5, "over_the_lowest_form_eV": {"r²SCAN": 0.0}}, {"form": "B", "Nb": {"height_A": 1.33, "neighbours_A": {"Mo": [2.62, 2.63, 2.7, 2.71, 2.74, 2.78, 2.87, 3.03, 3.15, 3.24, 3.26, 3.39]}, "next_atom_beyond_those_A": 4.0, "Voronoi_volume_A3": 17.4, "from_the_nearest_Mo_site_A": 0.21, "Bader_charge_e": 0.54}, "emptiest_Mo_site_before_it_was_emptied": {"height_A": 0.08, "neighbours_A": {"Mo": [2.55, 2.6, 2.64, 2.67, 2.67, 2.67, 2.67, 2.96, 2.97, 3.07, 3.07]}, "next_atom_beyond_those_A": 4.21, "Voronoi_volume_A3": 15.1}, "nearest_atom_to_that_site_now_A": 2.15, "Nb_to_that_A": 2.47, "over_the_lowest_form_eV": {"r²SCAN": 0.92}}, {"form": "C", "Nb": {"height_A": 0.32, "neighbours_A": {"Mo": [2.54, 2.57, 2.67, 2.73, 2.74, 2.78, 2.96, 2.98, 3.1, 3.11, 3.23]}, "next_atom_beyond_those_A": 3.78, "Voronoi_volume_A3": 16.7, "from_the_nearest_Mo_site_A": 0.35, "Bader_charge_e": 0.46}, "emptiest_Mo_site_before_it_was_emptied": {"height_A": 1.47, "neighbours_A": {"Mo": [2.63, 2.64, 2.67, 2.67, 2.68, 2.68, 2.73, 2.85, 3.07, 3.17, 3.17, 3.29, 3.29]}, "next_atom_beyond_those_A": 4.32, "Voronoi_volume_A3": 15.7}, "nearest_atom_to_that_site_now_A": 1.69, "Nb_to_that_A": 2.33, "host_atoms_well_off_their_sites": 1, "over_the_lowest_form_eV": {"r²SCAN": 1.16}}, {"form": "D", "Nb": {"height_A": 0.09, "neighbours_A": {"Mo": [2.54, 2.59, 2.68, 2.69, 2.72, 2.75, 2.82, 2.97, 2.99, 3.03, 3.05]}, "next_atom_beyond_those_A": 4.17, "Voronoi_volume_A3": 15.6, "from_the_nearest_Mo_site_A": 0.1, "Bader_charge_e": 0.39}, "emptiest_Mo_site_before_it_was_emptied": {"height_A": 0.08, "neighbours_A": {"Mo": [2.55, 2.6, 2.64, 2.67, 2.67, 2.67, 2.67, 2.96, 2.97, 3.07, 3.07]}, "next_atom_beyond_those_A": 4.21, "Voronoi_volume_A3": 15.1}, "nearest_atom_to_that_site_now_A": 2.18, "Nb_to_that_A": 5.12, "over_the_lowest_form_eV": {"r²SCAN": 1.2}}, {"form": "E", "Nb": {"height_A": 0.11, "neighbours_A": {"Mo": [2.55, 2.57, 2.68, 2.7, 2.73, 2.74, 2.83, 2.96, 3.0, 3.02, 3.06]}, "next_atom_beyond_those_A": 4.19, "Voronoi_volume_A3": 15.6, "from_the_nearest_Mo_site_A": 0.11, "Bader_charge_e": 0.39}, "emptiest_Mo_site_before_it_was_emptied": {"height_A": 0.08, "neighbours_A": {"Mo": [2.55, 2.6, 2.64, 2.67, 2.67, 2.67, 2.67, 2.96, 2.97, 3.07, 3.07]}, "next_atom_beyond_those_A": 4.21, "Voronoi_volume_A3": 15.1}, "nearest_atom_to_that_site_now_A": 2.22, "Nb_to_that_A": 5.12, "over_the_lowest_form_eV": {"r²SCAN": 1.23}}, {"form": "F", "Nb": {"height_A": 0.13, "neighbours_A": {"Mo": [2.6, 2.62, 2.68, 2.69, 2.71, 2.71, 2.77, 2.92, 2.97, 2.99, 3.0]}, "next_atom_beyond_those_A": 4.23, "Voronoi_volume_A3": 15.5, "from_the_nearest_Mo_site_A": 0.05, "Bader_charge_e": 0.38}, "emptiest_Mo_site_before_it_was_emptied": {"height_A": 1.47, "neighbours_A": {"Mo": [2.63, 2.64, 2.67, 2.67, 2.68, 2.68, 2.73, 2.85, 3.07, 3.17, 3.17, 3.29, 3.29]}, "next_atom_beyond_those_A": 4.32, "Voronoi_volume_A3": 15.7}, "nearest_atom_to_that_site_now_A": 1.65, "Nb_to_that_A": 6.29, "host_atoms_well_off_their_sites": 1, "over_the_lowest_form_eV": {"r²SCAN": 1.34}}, {"form": "G", "Nb": {"height_A": 0.15, "neighbours_A": {"Mo": [2.55, 2.62, 2.68, 2.68, 2.73, 2.73, 2.77, 2.91, 3.03, 3.03, 3.04]}, "next_atom_beyond_those_A": 4.17, "Voronoi_volume_A3": 15.5, "from_the_nearest_Mo_site_A": 0.11, "Bader_charge_e": 0.39}, "emptiest_Mo_site_before_it_was_emptied": {"height_A": 1.47, "neighbours_A": {"Mo": [2.63, 2.64, 2.67, 2.67, 2.68, 2.68, 2.73, 2.85, 3.07, 3.17, 3.17, 3.29, 3.29]}, "next_atom_beyond_those_A": 4.32, "Voronoi_volume_A3": 15.7}, "nearest_atom_to_that_site_now_A": 2.37, "Nb_to_that_A": 4.34, "over_the_lowest_form_eV": {"r²SCAN": 1.51}}], "lowest_form_over_the_lowest_state_of_Nb_here_eV": {"r²SCAN": 1.53, "PBEsol": 1.51, "RPBE": 1.45}, "main_hops": [{"hop": 1, "between_forms": ["B", "C"], "atoms_that_move_A": [["Nb", 2.13], ["Mo", 1.2]], "Nb_at_the_top": {"height_A": 0.8, "neighbours_A": {"Mo": [2.42, 2.53, 2.66, 2.74, 2.82, 3.07]}, "next_atom_beyond_those_A": 3.18, "Voronoi_volume_A3": 18.4, "Bader_charge_e": 0.46}, "top_over_its_two_ends_eV": {"r²SCAN": [0.89, 0.66]}, "top_over_the_lowest_form_eV": {"r²SCAN": 1.82}}, {"hop": 2, "between_forms": ["B", "one that isn't listed"], "atoms_that_move_A": [["Mo", 2.56], ["Mo", 1.33]], "Mo_at_the_top": {"height_A": 0.68, "neighbours_A": {"Nb": [2.42], "Mo": [2.45, 2.55, 2.67, 2.91, 3.03]}, "next_atom_beyond_those_A": 3.12, "Voronoi_volume_A3": 17.9, "Bader_charge_e": -0.19}, "top_over_the_lowest_form_eV": {"r²SCAN": 2.25}}, {"hop": 3, "between_forms": ["E", "G"], "atoms_that_move_A": [["Mo", 2.3]], "Mo_at_the_top": {"height_A": 0.82, "neighbours_A": {"Mo": [2.39, 2.48, 2.61, 2.66, 2.81, 3.0]}, "next_atom_beyond_those_A": 3.17, "Voronoi_volume_A3": 17.6, "Bader_charge_e": -0.1}, "top_over_its_two_ends_eV": {"r²SCAN": [1.05, 0.77]}, "top_over_the_lowest_form_eV": {"r²SCAN": 2.28}}, {"hop": 4, "between_forms": ["D", "G"], "atoms_that_move_A": [["Mo", 2.28]], "Mo_at_the_top": {"height_A": 0.82, "neighbours_A": {"Mo": [2.39, 2.48, 2.62, 2.66, 2.81, 3.0]}, "next_atom_beyond_those_A": 3.17, "Voronoi_volume_A3": 17.6, "Bader_charge_e": -0.1}, "top_over_its_two_ends_eV": {"r²SCAN": [1.08, 0.77]}, "top_over_the_lowest_form_eV": {"r²SCAN": 2.28}}, {"hop": 5, "between_forms": ["E", "F"], "atoms_that_move_A": [["Mo", 2.34], ["Mo", 1.25]], "Mo_at_the_top": {"height_A": 0.82, "neighbours_A": {"Mo": [2.4, 2.48, 2.62, 2.65, 2.82, 3.01]}, "next_atom_beyond_those_A": 3.17, "Voronoi_volume_A3": 17.7, "Bader_charge_e": -0.1}, "top_over_its_two_ends_eV": {"r²SCAN": [1.09, 0.98]}, "top_over_the_lowest_form_eV": {"r²SCAN": 2.31}}], "lowest_route_along_[1-10]": {"hops_in_a_repeat": 10, "repeat_A": {"[1-10]": 4.46, "[22-1]": 0.0}, "highest_hop": 4, "migration_barrier_eV": {"r²SCAN": 2.28, "PBEsol": 2.15, "RPBE": 2.1}}, "lowest_route_along_[22-1]": {"hops_in_a_repeat": 18, "repeat_A": {"[1-10]": 2.23, "[22-1]": 4.73}, "highest_hop": 5, "migration_barrier_eV": {"r²SCAN": 2.31, "PBEsol": 2.19, "RPBE": 2.14}}}, {"defect": "Nb as an interstitial, or on a site beside an interstitial Mo atom", "searched": {"PET-MAD": {"starts": 192, "forms": 107, "paths": 1748}, "r²SCAN": {"forms": 18, "paths": 20, "further_tops_looked_at": 35}}, "forms": [{"form": "A", "Nb": {"height_A": 0.11, "neighbours_A": {"Mo": [2.73, 3.05, 3.09, 3.09, 3.12, 3.12, 3.12, 3.12, 3.12, 3.22, 3.22, 3.24, 3.26, 3.36, 3.36, 3.36, 3.37, 3.7, 3.75]}, "next_atom_beyond_those_A": 4.71, "Voronoi_volume_A3": 20.0, "from_the_nearest_Mo_site_A": 0.2, "Bader_charge_e": 0.97}, "Mo_atom_farthest_off_a_site": {"height_A": 0.07, "neighbours_A": {"Mo": [2.41, 2.54, 2.55, 2.56, 2.72, 2.76, 2.78]}, "next_atom_beyond_those_A": 3.24, "Voronoi_volume_A3": 15.9, "from_the_nearest_Mo_site_A": 1.24}, "Nb_to_that_A": 3.24, "host_atoms_well_off_their_sites": 2, "over_the_lowest_form_eV": {"r²SCAN": 0.0}}, {"form": "B", "Nb": {"height_A": 0.1, "neighbours_A": {"Mo": [2.73, 3.08, 3.08, 3.1, 3.1, 3.1, 3.11, 3.12, 3.12, 3.21, 3.23, 3.25, 3.26, 3.35, 3.35, 3.38, 3.38, 3.72, 3.73]}, "next_atom_beyond_those_A": 4.72, "Voronoi_volume_A3": 20.0, "from_the_nearest_Mo_site_A": 0.21, "Bader_charge_e": 0.97}, "Mo_atom_farthest_off_a_site": {"height_A": 0.12, "neighbours_A": {"Mo": [2.41, 2.53, 2.56, 2.56, 2.74, 2.75, 2.78]}, "next_atom_beyond_those_A": 3.25, "Voronoi_volume_A3": 15.9, "from_the_nearest_Mo_site_A": 1.22}, "Nb_to_that_A": 3.25, "host_atoms_well_off_their_sites": 2, "over_the_lowest_form_eV": {"r²SCAN": 0.02}}, {"form": "C", "Nb": {"height_A": 0.11, "neighbours_A": {"Mo": [2.73, 3.06, 3.08, 3.1, 3.1, 3.11, 3.12, 3.12, 3.12, 3.22, 3.22, 3.26, 3.26, 3.34, 3.35, 3.37, 3.38, 3.7, 3.74]}, "next_atom_beyond_those_A": 4.72, "Voronoi_volume_A3": 20.0, "from_the_nearest_Mo_site_A": 0.2, "Bader_charge_e": 0.97}, "Mo_atom_farthest_off_a_site": {"height_A": 0.01, "neighbours_A": {"Mo": [2.41, 2.51, 2.55, 2.58, 2.72, 2.77, 2.78]}, "next_atom_beyond_those_A": 3.23, "Voronoi_volume_A3": 15.9, "from_the_nearest_Mo_site_A": 1.24}, "Nb_to_that_A": 3.26, "host_atoms_well_off_their_sites": 2, "over_the_lowest_form_eV": {"r²SCAN": 0.03}}, {"form": "D", "Nb": {"height_A": 0.62, "neighbours_A": {"Mo": [2.38, 2.57, 2.58, 2.77, 2.77, 2.93, 2.99, 2.99, 2.99, 2.99, 3.09]}, "next_atom_beyond_those_A": 3.53, "Voronoi_volume_A3": 15.9, "from_the_nearest_Mo_site_A": 1.29, "Bader_charge_e": 0.45}, "Mo_atom_farthest_off_a_site": {"height_A": 1.17, "neighbours_A": {"Mo": [2.46, 2.47, 2.64, 2.64, 2.69, 2.69], "Nb": [2.57]}, "next_atom_beyond_those_A": 2.98, "Voronoi_volume_A3": 15.1, "from_the_nearest_Mo_site_A": 1.39}, "Nb_to_that_A": 2.57, "host_atoms_well_off_their_sites": 1, "over_the_lowest_form_eV": {"r²SCAN": 1.16}}, {"form": "E", "Nb": {"height_A": 1.23, "neighbours_A": {"Mo": [2.48, 2.58, 2.6, 2.68, 2.68, 2.71, 2.71, 2.99, 3.15, 3.15, 3.15]}, "next_atom_beyond_those_A": 3.73, "Voronoi_volume_A3": 15.5, "from_the_nearest_Mo_site_A": 1.26, "Bader_charge_e": 0.41}, "Mo_atom_farthest_off_a_site": {"height_A": 0.44, "neighbours_A": {"Mo": [2.38, 2.48, 2.67, 2.68, 2.8, 2.93, 2.99, 2.99, 3.14, 3.14], "Nb": [2.6]}, "next_atom_beyond_those_A": 3.71, "Voronoi_volume_A3": 15.4, "from_the_nearest_Mo_site_A": 1.46}, "Nb_to_that_A": 2.6, "host_atoms_well_off_their_sites": 1, "over_the_lowest_form_eV": {"r²SCAN": 1.3}}, {"form": "F", "Nb": {"height_A": 1.0, "neighbours_A": {"Mo": [2.28, 2.58, 2.59, 2.62, 2.68, 2.72, 2.96]}, "next_atom_beyond_those_A": 3.06, "Voronoi_volume_A3": 15.6, "from_the_nearest_Mo_site_A": 1.32, "Bader_charge_e": 0.47}, "host_atoms_well_off_their_sites": 1, "over_the_lowest_form_eV": {"r²SCAN": 1.69}}], "lowest_form_over_the_lowest_state_of_Nb_here_eV": {"r²SCAN": 1.47, "PBEsol": 1.38, "RPBE": 1.3}, "main_hops": [{"hop": 1, "between_forms": ["D", "B"], "atoms_that_move_A": [["Mo", 3.09], ["Nb", 2.49], ["Mo", 1.42], ["Mo", 1.27], ["Mo", 0.97]], "Nb_at_the_top": {"height_A": 0.03, "neighbours_A": {"Mo": [2.45, 2.45, 2.49, 2.63, 2.66, 2.74, 2.83, 2.9]}, "next_atom_beyond_those_A": 3.3, "Voronoi_volume_A3": 15.4, "Bader_charge_e": 0.31}, "top_over_its_two_ends_eV": {"r²SCAN": [0.68, 1.82]}, "top_over_the_lowest_form_eV": {"r²SCAN": 1.84}}, {"hop": 2, "between_forms": ["E", "F"], "atoms_that_move_A": [["Mo", 1.36], ["Nb", 1.27]], "Nb_at_the_top": {"height_A": 1.11, "neighbours_A": {"Mo": [2.37, 2.53, 2.6, 2.61, 2.68, 2.76, 2.89, 2.92]}, "next_atom_beyond_those_A": 3.24, "Voronoi_volume_A3": 15.8, "Bader_charge_e": 0.46}, "top_over_its_two_ends_eV": {"r²SCAN": [0.67, 0.29]}, "top_over_the_lowest_form_eV": {"r²SCAN": 1.98}}], "lowest_route_along_[1-10]": {"hops_in_a_repeat": 6, "repeat_A": {"[1-10]": 4.46, "[22-1]": 0.0}, "highest_hop": 1, "migration_barrier_eV": {"r²SCAN": 1.84, "PBEsol": 1.76, "RPBE": 1.74}}, "lowest_route_along_[22-1]": {"hops_in_a_repeat": 7, "repeat_A": {"[1-10]": 2.23, "[22-1]": 4.73}, "highest_hop": 2, "migration_barrier_eV": {"r²SCAN": 1.98, "PBEsol": 1.95, "RPBE": 1.95}}}], "result": {"in the perfect crystal": {"carried_in_r²SCAN_by": "Nb in place of Mo, with one Mo vacancy", "activation_energy_eV": {"r²SCAN": 4.44, "PBEsol": 4.26, "RPBE": 3.98}}, "along [1-10]": {"carried_in_r²SCAN_by": "Nb as an interstitial, or on a site beside an interstitial Mo atom", "activation_energy_eV": {"r²SCAN": 3.31, "PBEsol": 3.14, "RPBE": 3.04}}, "along [22-1]": {"carried_in_r²SCAN_by": "Nb as an interstitial, or on a site beside an interstitial Mo atom", "activation_energy_eV": {"r²SCAN": 3.45, "PBEsol": 3.33, "RPBE": 3.24}}, "segregation_energy_eV_negative_if_bound": {"r²SCAN": -0.55, "PBEsol": -0.52, "RPBE": -0.49}, "easiest_top_over_the_lowest_state_in_the_perfect_crystal_eV": {"r²SCAN": 2.76, "PBEsol": 2.62, "RPBE": 2.55}, "easiest_direction_less_the_perfect_crystal_eV": {"r²SCAN": -1.13, "PBEsol": -1.12, "RPBE": -0.94}, "agreement": "The methods agree on the sign. In r²SCAN, PBEsol and RPBE the activation energy is lower along the boundary. They span 0.19 eV, or 17% of the largest.", "with_the_segregation_energy_counted": {"about": "That difference plus the segregation energy is the change in the activation energy of the flux of Nb, while it's dilute and in equilibrium with the perfect crystal. A strongly bound one soon fills its sites, and then gains less.", "easiest_direction_less_the_perfect_crystal_eV": {"r²SCAN": -1.68, "PBEsol": -1.64, "RPBE": -1.44}, "agreement": "The methods agree on the sign. In r²SCAN, PBEsol and RPBE that flux has a lower activation energy along the boundary. They span 0.24 eV, or 14% of the largest."}, "log10_rates": {"about": "The common logarithm of (kT/h) exp(−E/kT), per second, with that activation energy as E. The prefactor is assumed, and entropies and correlation are left out, so it may be off by a few powers of ten.", "at_100_C": {"easiest direction": {"r²SCAN": -31.8, "PBEsol": -29.5, "RPBE": -28.2, "spread": 3.6}, "perfect crystal": {"r²SCAN": -47.1, "PBEsol": -44.6, "RPBE": -40.9, "spread": 6.2}}, "at_400_C": {"easiest direction": {"r²SCAN": -11.6, "PBEsol": -10.4, "RPBE": -9.6, "spread": 2.0}, "perfect crystal": {"r²SCAN": -20.1, "PBEsol": -18.7, "RPBE": -16.7, "spread": 3.4}}}}, "structures": {"of": "Nb as an interstitial, or on a site beside an interstitial Mo atom, at the boundary, relaxed in r²SCAN", "cell_A": [[8.9117, 0.0, 0.0], [0.0, 9.4523, 0.0], [0.0, 0.0, 27.2938]], "boundary_at_z_A": 13.65, "symbols": "Mo Mo Mo Mo Mo Mo Mo Mo Mo Mo Mo Mo Mo Mo Mo Mo Mo Mo Mo Mo Mo Mo Mo Mo Mo Mo Mo Mo Mo Mo Mo Mo Mo Mo Mo Mo Mo Mo Mo Mo Mo Mo Mo Mo Mo Mo Mo Mo Mo Mo Mo Mo Mo Mo Mo Mo Mo Mo Mo Mo Mo Mo Mo Mo Mo Mo Mo Mo Mo Mo Mo Mo Mo Mo Mo Mo Mo Mo Mo Mo Mo Mo Mo Mo Mo Mo Mo Mo Mo Mo Mo Mo Mo Mo Mo Mo Mo Mo Mo Mo Mo Mo Mo Mo Mo Mo Mo Mo Mo Mo Mo Mo Mo Mo Mo Mo Mo Mo Mo Mo Mo Mo Mo Mo Mo Mo Mo Mo Mo Mo Mo Mo Mo Mo Mo Mo Mo Mo Mo Mo Mo Mo Mo Mo Nb", "lowest_form_A": [[1.11, 3.7, 0.08], [1.11, 1.07, 0.3], [-1.11, 3.19, 1.47], [3.34, 0.53, 25.36], [-1.11, 3.08, 26.03], [5.57, 3.7, 0.08], [5.57, 1.07, 0.3], [3.34, 3.19, 1.47], [7.8, 0.53, 25.36], [3.34, 3.08, 26.03], [3.34, 8.43, 0.08], [3.34, 5.8, 0.3], [1.11, 7.92, 1.47], [5.57, 5.26, 25.36], [1.11, 7.8, 26.03], [7.8, 8.43, 0.08], [7.8, 5.8, 0.3], [5.57, 7.92, 1.47], [10.03, 5.26, 25.36], [5.57, 7.8, 26.03], [3.34, 0.62, 2.08], [1.12, 2.65, 2.84], [1.12, 0.06, 3.54], [3.34, 2.12, 4.32], [1.11, 4.24, 5.02], [1.12, 1.61, 5.78], [-1.12, 3.72, 6.49], [3.35, 1.07, 7.28], [1.11, 3.18, 7.96], [1.11, 0.55, 8.72], [-1.12, 2.65, 9.44], [3.36, 0.0, 10.21], [1.12, 2.12, 10.92], [-1.0, 4.22, 11.54], [3.28, 1.5, 12.31], [1.12, 0.9, 13.71], [4.37, 3.57, 13.72], [3.28, 1.49, 15.18], [-1.01, 4.16, 15.93], [1.11, 2.06, 16.57], [1.11, 4.69, 17.3], [-1.12, 2.58, 18.06], [1.11, 0.47, 18.76], [1.11, 3.09, 19.52], [3.35, 0.99, 20.21], [-1.12, 3.63, 21.01], [1.11, 1.52, 21.71], [1.11, 4.14, 22.46], [3.34, 2.02, 23.17], [-1.11, 4.68, 23.96], [1.11, 2.56, 24.66], [7.8, 0.62, 2.08], [5.57, 2.65, 2.85], [5.57, 0.05, 3.54], [7.8, 2.12, 4.32], [5.57, 4.24, 5.02], [5.57, 1.61, 5.79], [3.34, 3.72, 6.49], [7.79, 1.07, 7.28], [5.57, 3.18, 7.99], [5.57, 0.56, 8.76], [3.34, 2.65, 9.44], [7.79, 0.0, 10.21], [5.57, 2.15, 11.0], [3.23, 4.22, 11.54], [7.86, 1.5, 12.31], [5.57, 1.07, 13.72], [6.78, 3.57, 13.72], [7.86, 1.49, 15.18], [3.24, 4.16, 15.93], [5.57, 2.1, 16.48], [5.57, 4.67, 17.26], [3.34, 2.58, 18.06], [5.57, 0.48, 18.72], [5.57, 3.1, 19.49], [7.79, 0.99, 20.21], [3.34, 3.63, 21.01], [5.57, 1.52, 21.7], [5.57, 4.14, 22.45], [7.8, 2.02, 23.17], [3.34, 4.68, 23.96], [5.57, 2.56, 24.66], [5.57, 5.35, 2.07], [3.34, 7.38, 2.84], [3.34, 4.78, 3.54], [5.57, 6.84, 4.33], [3.34, 8.97, 5.02], [3.34, 6.34, 5.78], [1.12, 8.45, 6.48], [5.57, 5.8, 7.28], [3.35, 7.91, 7.99], [3.35, 5.29, 8.71], [1.11, 7.41, 9.43], [5.57, 4.74, 10.24], [3.35, 6.88, 10.95], [1.12, 8.88, 11.63], [5.57, 6.31, 12.36], [3.27, 5.88, 13.74], [3.37, 8.4, 14.02], [5.57, 6.21, 15.13], [1.11, 8.82, 15.84], [3.35, 6.8, 16.56], [3.35, 9.38, 17.26], [1.11, 7.33, 18.06], [3.34, 5.21, 18.78], [3.35, 7.83, 19.5], [5.57, 5.72, 20.21], [1.12, 8.36, 21.0], [3.34, 6.25, 21.72], [3.34, 8.87, 22.45], [5.57, 6.75, 23.17], [1.11, 9.41, 23.96], [3.34, 7.28, 24.67], [10.03, 5.35, 2.07], [7.8, 7.38, 2.84], [7.8, 4.78, 3.54], [10.03, 6.85, 4.32], [7.8, 8.97, 5.02], [7.8, 6.34, 5.77], [5.57, 8.44, 6.5], [10.03, 5.81, 7.26], [7.79, 7.91, 7.99], [7.79, 5.29, 8.71], [5.57, 7.39, 9.46], [10.03, 4.76, 10.18], [7.79, 6.88, 10.95], [5.57, 8.89, 11.72], [10.03, 6.4, 12.33], [7.87, 5.88, 13.74], [7.76, 8.4, 14.03], [10.02, 6.33, 15.17], [5.57, 8.83, 15.74], [7.79, 6.8, 16.56], [7.78, 9.39, 17.26], [5.57, 7.32, 18.02], [7.8, 5.21, 18.78], [7.79, 7.83, 19.5], [10.02, 5.72, 20.23], [5.57, 8.36, 20.99], [7.8, 6.25, 21.72], [7.8, 8.87, 22.45], [10.03, 6.75, 23.17], [5.57, 9.41, 23.95], [7.8, 7.28, 24.67], [1.11, 3.63, 13.76]], "top_of_the_easiest_route_A": [[1.11, 3.7, 0.08], [1.11, 1.07, 0.3], [-1.11, 3.19, 1.47], [3.34, 0.53, 25.36], [-1.11, 3.08, 26.03], [5.57, 3.7, 0.08], [5.57, 1.07, 0.3], [3.34, 3.19, 1.47], [7.8, 0.53, 25.36], [3.34, 3.08, 26.03], [3.34, 8.43, 0.08], [3.34, 5.8, 0.3], [1.11, 7.92, 1.47], [5.57, 5.26, 25.36], [1.11, 7.8, 26.03], [7.8, 8.43, 0.08], [7.8, 5.8, 0.3], [5.57, 7.92, 1.47], [10.03, 5.26, 25.36], [5.57, 7.8, 26.03], [3.34, 0.62, 2.07], [1.11, 2.66, 2.84], [1.11, 0.06, 3.54], [3.34, 2.12, 4.32], [1.11, 4.24, 5.02], [1.11, 1.61, 5.78], [-1.13, 3.72, 6.5], [3.33, 1.08, 7.28], [1.1, 3.18, 7.97], [1.12, 0.56, 8.72], [-1.13, 2.64, 9.44], [3.32, 0.02, 10.22], [1.09, 2.13, 10.93], [-1.07, 4.27, 11.47], [3.3, 1.61, 12.36], [1.09, 1.1, 13.73], [-1.06, 1.36, 15.27], [3.33, 1.53, 15.15], [-1.03, 4.2, 15.96], [1.15, 2.06, 16.59], [1.14, 4.69, 17.29], [-1.1, 2.57, 18.06], [1.14, 0.46, 18.75], [1.13, 3.1, 19.52], [3.36, 0.99, 20.22], [-1.1, 3.63, 21.01], [1.12, 1.52, 21.71], [1.12, 4.14, 22.46], [3.35, 2.02, 23.17], [-1.11, 4.68, 23.96], [1.12, 2.56, 24.66], [7.8, 0.62, 2.07], [5.57, 2.65, 2.84], [5.57, 0.05, 3.54], [7.79, 2.12, 4.32], [5.56, 4.24, 5.02], [5.56, 1.61, 5.78], [3.33, 3.72, 6.5], [7.78, 1.08, 7.25], [5.56, 3.18, 7.99], [5.53, 0.56, 8.73], [3.32, 2.67, 9.46], [7.78, -0.04, 10.09], [5.55, 2.14, 10.98], [3.26, 4.22, 11.63], [4.8, 3.7, 13.74], [5.53, 0.98, 13.74], [1.28, 3.7, 14.08], [7.79, -1.16, 14.08], [3.31, 4.15, 15.86], [5.58, 2.08, 16.51], [5.58, 4.67, 17.27], [3.36, 2.58, 18.05], [5.58, 0.48, 18.73], [5.58, 3.09, 19.5], [7.81, 0.99, 20.23], [3.36, 3.63, 21.01], [5.58, 1.52, 21.7], [5.58, 4.14, 22.46], [7.8, 2.02, 23.17], [3.35, 4.68, 23.96], [5.57, 2.56, 24.66], [5.57, 5.35, 2.07], [3.34, 7.38, 2.84], [3.34, 4.78, 3.54], [5.56, 6.85, 4.32], [3.34, 8.97, 5.02], [3.34, 6.34, 5.78], [1.11, 8.45, 6.48], [5.55, 5.8, 7.28], [3.33, 7.91, 7.99], [3.33, 5.29, 8.72], [1.1, 7.4, 9.45], [5.54, 4.75, 10.24], [3.33, 6.88, 10.95], [1.16, 8.89, 11.68], [5.55, 6.36, 12.36], [3.32, 5.87, 13.74], [3.33, 8.43, 13.97], [5.58, 6.27, 15.15], [1.15, 8.83, 15.77], [3.36, 6.8, 16.56], [3.36, 9.39, 17.26], [1.13, 7.32, 18.05], [3.36, 5.21, 18.77], [3.36, 7.83, 19.5], [5.58, 5.71, 20.22], [1.13, 8.36, 21.01], [3.35, 6.25, 21.72], [3.35, 8.87, 22.45], [5.58, 6.75, 23.17], [1.12, 9.41, 23.96], [3.34, 7.28, 24.67], [10.02, 5.35, 2.07], [7.8, 7.38, 2.84], [7.79, 4.78, 3.54], [10.02, 6.85, 4.32], [7.79, 8.97, 5.02], [7.79, 6.34, 5.77], [5.56, 8.45, 6.49], [10.02, 5.8, 7.27], [7.78, 7.9, 7.96], [7.78, 5.29, 8.71], [5.55, 7.4, 9.45], [10.02, 4.77, 10.2], [7.78, 6.92, 10.95], [5.5, 8.89, 11.67], [10.0, 6.38, 12.35], [7.8, 5.81, 13.74], [7.81, 10.61, 12.2], [10.02, 6.31, 15.15], [5.57, 8.82, 15.79], [7.81, 6.81, 16.57], [7.81, 9.36, 17.3], [5.58, 7.32, 18.05], [7.81, 5.21, 18.79], [7.81, 7.82, 19.52], [10.04, 5.72, 20.23], [5.58, 8.36, 21.0], [7.81, 6.25, 21.72], [7.8, 8.87, 22.46], [10.03, 6.75, 23.17], [5.57, 9.41, 23.96], [7.8, 7.28, 24.67], [-1.53, 3.1, 13.62]]}, "notes_on_the_results": {"doubts": ["For Nb as an interstitial, or on a site beside an interstitial Mo atom, at the boundary: its highest hop along [1-10] moves 5 atoms at once, by 9.2 Å in all, in a cell only 8.9 Å wide, so its barrier may depend on that width."]}, "run_times": ["search for forms and paths on the learned potential PET-MAD, 37 runs (127 to 145 atoms): 2 to 3,672 s each on 8 vCPUs (AMD EPYC, AMD EPYC 9755, Intel Xeon).", "search for forms and paths on the learned potential PET-MAD, 3 runs (143 to 145 atoms): 85 to 5,648 s each on 16 vCPUs (AMD EPYC, AMD EPYC 9755, Intel Xeon).", "r²SCAN relaxations of forms, paths and saddles in the DFT code, 50 runs (127 to 145 atoms): 227 to 4,667 s each on 8 vCPUs (AMD EPYC, AMD EPYC 9755, Intel Xeon, Intel Xeon 6975P-C).", "r²SCAN single point, with a search for lower electronic states, in the DFT code, 28 runs (127 to 145 atoms): 33 to 71 s each on one H100.", "PBEsol stresses of the perfect crystal, for its lattice, in the DFT code (1 atoms): 5 s on 16 vCPUs (AMD EPYC).", "PBEsol single point, with a search for lower electronic states, in the DFT code, 14 runs (127 to 145 atoms): 22 to 38 s each on one H100.", "RPBE stresses of the perfect crystal, for its lattice, in the DFT code (1 atoms): 4 s on 16 vCPUs (AMD EPYC).", "RPBE single point, with a search for lower electronic states, in the DFT code, 14 runs (127 to 145 atoms): 16 to 34 s each on one H100.", "r²SCAN relaxations of forms, paths and saddles in the DFT code, in which at least one calculation stopped for want of memory, 22 runs: 386 to 2,902 s each on 8 vCPUs (AMD EPYC, AMD EPYC 9755, Intel Xeon).", "r²SCAN relaxations of forms, paths and saddles in the DFT code, 22 runs (143 to 145 atoms): 442 to 3,101 s each on 16 vCPUs (AMD EPYC, AMD EPYC 9755, Intel Xeon, Intel Xeon 6975P-C, Intel Xeon Platinum 8488C).", "r²SCAN relaxations of forms, paths and saddles in the DFT code, 37 runs (145 atoms): 12 to 64 s each on one H100.", "force constants on the learned potential PET-MAD, from which DFT's optimiser starts, 22 runs (145 atoms): 35 to 62 s each on 8 vCPUs (AMD EPYC 9755).", "r²SCAN single point, with a search for lower electronic states, in the DFT code (144 atoms): 53 s on one H200.", "PBEsol single point, with a search for lower electronic states, in the DFT code (144 atoms): 33 s on one H200.", "RPBE single point, with a search for lower electronic states, in the DFT code (144 atoms): 27 s on one H200.", "r²SCAN single point, with a search for lower electronic states, in the DFT code (128 atoms): 265 s on 16 vCPUs (AMD EPYC).", "PBEsol single point, with a search for lower electronic states, in the DFT code (128 atoms): 143 s on 16 vCPUs (AMD EPYC).", "RPBE single point, with a search for lower electronic states, in the DFT code (128 atoms): 108 s on 16 vCPUs (AMD EPYC)."]}